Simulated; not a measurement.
{"formula": "Ag2Mn2InS6", "space_group": "C2/m", "property": "magnetic ground state among collinear orders", "method": {"name": "r²SCAN", "program": "dft", "known_error": "On metals of V to Ni other than oxides and halides in our tests, it told rightly whether a magnet has a net moment or is an antiferromagnet in 82 of 96, made strong magnets' net moments 14% too large on average, and gave moments to 13 of 22 that have no magnetic order. Its competing phases and elements may have used any of our builds. Put on one zero, their energies agreed within 0.13 meV per atom in nine of ten, but about one magnetic run in fifty ended in another state."}, "notes": ["The moments are spins alone, and a site's is that within a sphere whose radius is about 0.4 of its atom's shortest bond.", "A label such as S1 counts that element's sites, in the structure's order.", "The polarisation is averaged over about 0.1 eV.", "Without a U, r²SCAN can turn an insulating sulfide or selenide with moments into a metal, as r²SCAN did GaV₄S₈ in our tests, though most such metals had no gap in HSE06 either.", "r²SCAN can give a metal moments that are too large, or that the real one lacks, and can choose the wrong order."], "caution": "Some of these results are doubtful; see the notes after them.", "structure": {"cell": {"a": 6.208, "b": 10.829, "c": 6.61, "beta": 107.16}, "sites": [["Ag", "4g", 0, 0.1584, 0], ["Mn", "4h", 0, 0.3335, 0.5], ["In", "2c", 0, 0, 0.5], ["S", "4i", 0.286, 0, 0.2816], ["S", "8j", 0.2394, 0.18, 0.7202]], "relaxed_in": "r²SCAN", "starting_structure": "a calculated one from the Alexandria database"}, "values": {"magnetic_order": "ferromagnetic", "kind_of_order_is_decided_in_this_method": true, "net_moment_μB_per_formula_unit": 7.0, "magnetisation_T": 0.38, "site_moments_μB": {"Ag": -0.06, "Mn": 3.6, "S1": -0.1, "S2": -0.1}, "spin_polarisation_at_fermi_level_percent": 100, "whole_band_gap_of_the_insulating_spin_eV": 1.4, "list_of_orders": [{"order": "parallel spins", "energy_meV_per_magnetic_atom": 0}, {"order": "spins opposed in none of the Mn–Mn pairs at 3.60 Å and half at 6.61 Å", "energy_meV_per_magnetic_atom": 21}, {"order": "spins opposed in 2/3 of the Mn–Mn pairs at 3.60 Å and none at 6.61 Å", "energy_meV_per_magnetic_atom": 38}, {"order": "spins opposed in 2/3 of the Mn–Mn pairs at 3.60 Å and all at 6.61 Å", "energy_meV_per_magnetic_atom": 43}, {"order": "spins opposed in all of the Mn–Mn pairs at 3.60 Å and all at 6.61 Å", "energy_meV_per_magnetic_atom": 99}]}, "ground_state": {"method": "r²SCAN", "program": "dft", "energy_above_hull_meV_per_atom": 54}, "notes_on_the_results": {"notes": ["By their coarse meshes of k-points, the list's energies can be several meV off.", "This is the lowest state found from 13 collinear starts. The list's distances and energies, per Mn, are from rougher runs with fewer k-points, on the structure relaxed from parallel spins. With the two compared states relaxed and with the full k-points, the best other state of short period (spins opposed in 2/3 of the pairs at 3.60 Å and none at 6.61 Å) lies 31 meV per Mn higher. An order that turns over less often, as with two layers up and two down, or unevenly, as with one spin in four, lies closer to parallel spins, at +15.9 meV per Mn with the full k-points, but isn't counted as the best other state. The list leaves out further states, from +48 up.", "It is a half-metal, with its gap in the minority spin."]}}